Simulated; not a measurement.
{"formula": "Ba7Cr(BO3)6", "space_group": "P-1", "property": "electric field gradients and quadrupole couplings", "method": {"name": "r²SCAN+U (U = 1 eV on Cr)", "program": "dft", "known_error": "In our tests on 74 crystals, none a known magnet or with a U, 83 quadrupole couplings lay typically 10% from the measured ones, but small ones can be far off, and in four salts with nearly degenerate d orbitals Fe's Mössbauer splittings were mostly 1.6 to 3 times too large."}, "notes": ["The gradients are for atoms at rest. Vzz is the tensor's principal value of largest size. A coupling is the size of eQVzz/h, for the isotope's tabulated quadrupole moment Q (Stone, IAEA, INDC(NDS)-0833, 2021). A site's number counts its element's sites in the structure's order.", "The gradients are those of the magnetic state, whose order, uneven filling of the orbitals or slight distortion can give a site a gradient or an asymmetry that the structure's symmetry forbids. Where it makes a site's atoms differ, the largest is given. An NQR line leaves out the hyperfine field of that order, which would split it.", "The remaining notes are on the crystal's structure and ground state.", "The crystal's structure is within 0.1 Å of space group R-3.", "r²SCAN+U can choose the wrong magnetic order, or give one to a crystal that really has none.", "With a U, an order of the d orbitals can distort a crystal far more than it really does."], "caution": "The crystal's structure or ground state is in some doubt; see the notes after the results.", "structure": {"cell": {"a": 8.132, "b": 8.139, "c": 8.207, "alpha": 106.04, "beta": 105.63, "gamma": 105.66}, "sites": [["Ba", "1a", 0, 0, 0], ["Ba", "2i", 0.1707, 0.6593, 0.2667], ["Ba", "2i", 0.2681, 0.172, 0.6627], ["Ba", "2i", 0.3399, 0.729, 0.8281], ["Cr", "1h", 0.5, 0.5, 0.5], ["B", "2i", 0.0664, 0.314, 0.3851], ["B", "2i", 0.3138, 0.3842, 0.0657], ["B", "2i", 0.3817, 0.067, 0.3129], ["O", "2i", 0.002, 0.3106, 0.2119], ["O", "2i", 0.0432, 0.7774, 0.5426], ["O", "2i", 0.2077, 0.0022, 0.3106], ["O", "2i", 0.218, 0.4535, 0.9551], ["O", "2i", 0.2526, 0.4248, 0.4998], ["O", "2i", 0.3105, 0.2086, 0.0009], ["O", "2i", 0.4255, 0.5005, 0.2481], ["O", "2i", 0.4562, 0.96, 0.2212], ["O", "2i", 0.4928, 0.2533, 0.4274]], "relaxed_in": "r²SCAN+U (U = 1 eV on Cr)", "starting_structure": "a guess, made by putting other elements into another crystal's structure, and relaxing or resizing it with learned potentials"}, "values": {"sites": {"Ba1": {"Vzz_1e21_V_per_m2": -10.2, "asymmetry": 0.3, "isotope": "137Ba", "quadrupole_coupling_size_MHz": 58.2, "highest_NQR_line_MHz": 29.5}, "Ba2": {"Vzz_1e21_V_per_m2": -16.2, "asymmetry": 0.75, "isotope": "137Ba", "quadrupole_coupling_size_MHz": 92.4, "highest_NQR_line_MHz": 50.3}, "Ba3": {"Vzz_1e21_V_per_m2": -15.9, "asymmetry": 0.64, "isotope": "137Ba", "quadrupole_coupling_size_MHz": 90.6, "highest_NQR_line_MHz": 48.3}, "Ba4": {"Vzz_1e21_V_per_m2": -16.3, "asymmetry": 0.58, "isotope": "137Ba", "quadrupole_coupling_size_MHz": 92.9, "highest_NQR_line_MHz": 49.0}, "Cr": {"Vzz_1e21_V_per_m2": -7.01, "asymmetry": 0.3, "isotope": "53Cr", "quadrupole_coupling_size_MHz": 25.4, "highest_NQR_line_MHz": 12.9}, "B1": {"Vzz_1e21_V_per_m2": 2.55, "asymmetry": 0.39, "Vzz_axis": "at 90° to its shortest bond (to O)", "isotope": "11B", "quadrupole_coupling_size_MHz": 2.5, "highest_NQR_line_MHz": 1.28}, "B2": {"Vzz_1e21_V_per_m2": 2.57, "asymmetry": 0.28, "Vzz_axis": "at 90° to its shortest bond (to O)", "isotope": "11B", "quadrupole_coupling_size_MHz": 2.52, "highest_NQR_line_MHz": 1.28}, "B3": {"Vzz_1e21_V_per_m2": 2.53, "asymmetry": 0.45, "Vzz_axis": "at 90° to its shortest bond (to O)", "isotope": "11B", "quadrupole_coupling_size_MHz": 2.48, "highest_NQR_line_MHz": 1.28}, "O1": {"Vzz_1e21_V_per_m2": -6.32, "asymmetry": 0.63, "isotope": "17O", "quadrupole_coupling_size_MHz": 3.91, "highest_NQR_line_MHz": 1.1}, "O2": {"Vzz_1e21_V_per_m2": -5.67, "asymmetry": 0.49, "isotope": "17O", "quadrupole_coupling_size_MHz": 3.51, "highest_NQR_line_MHz": 1.01}, "O3": {"Vzz_1e21_V_per_m2": -5.55, "asymmetry": 0.75, "isotope": "17O", "quadrupole_coupling_size_MHz": 3.43, "highest_NQR_line_MHz": 0.946}, "O4": {"Vzz_1e21_V_per_m2": -5.73, "asymmetry": 0.53, "isotope": "17O", "quadrupole_coupling_size_MHz": 3.55, "highest_NQR_line_MHz": 1.01}, "O5": {"Vzz_1e21_V_per_m2": 7.16, "asymmetry": 0.77, "isotope": "17O", "quadrupole_coupling_size_MHz": 4.43, "highest_NQR_line_MHz": 1.22}, "O6": {"Vzz_1e21_V_per_m2": -6.24, "asymmetry": 0.66, "isotope": "17O", "quadrupole_coupling_size_MHz": 3.86, "highest_NQR_line_MHz": 1.08}, "O7": {"Vzz_1e21_V_per_m2": 7.51, "asymmetry": 0.68, "isotope": "17O", "quadrupole_coupling_size_MHz": 4.65, "highest_NQR_line_MHz": 1.3}, "O8": {"Vzz_1e21_V_per_m2": -5.51, "asymmetry": 0.53, "isotope": "17O", "quadrupole_coupling_size_MHz": 3.41, "highest_NQR_line_MHz": 0.975}, "O9": {"Vzz_1e21_V_per_m2": 6.8, "asymmetry": 0.08, "isotope": "17O", "quadrupole_coupling_size_MHz": 4.21, "highest_NQR_line_MHz": 1.26}}}, "ground_state": {"method": "r²SCAN+U", "program": "dft", "energy_above_hull_meV_per_atom": 19, "magnetic_order": "ferromagnetic", "kind_of_order_is_decided_in_this_method": false}, "notes_on_the_results": {"notes": ["By Löwdin's projections, B1's p orbital along the axis of Vzz holds 0.56 electrons, and the two across it 0.65 each on average; B2's p orbital along the axis of Vzz holds 0.56 electrons, and the two across it 0.65 each on average; B3's p orbital along the axis of Vzz holds 0.56 electrons, and the two across it 0.65 each on average. These counts move charge from anions to cations, so they compare only between sites with like neighbours, and to about 0.03 electron. In our tests an imbalance of under 0.2 electron followed the gradient poorly.", "The remaining notes are on the crystal's structure and ground state.", "The crystal's relaxation began in space group R-3 with 32 atoms in the primitive cell, and didn't keep that symmetry.", "The magnetic order is undecided, since the lowest states are too close to rank with confidence. The spins lie 8.1 Å or more apart and hardly couple, so they would be paramagnetic at all but the lowest temperatures.", "The electrons with a U may settle in several states, and this is the lowest that a search found in this cell.", "In our tests on oxides of tetravalent or pentavalent Cr, so narrow a gap in r²SCAN with a U was typically a quarter of HSE06's. So it may be several times too narrow, though the only one that we could set against measurement was too wide."]}, "run_times": {"this_property": ["r²SCAN+U single point with electric field gradients (32 atoms, 96 k-points, spin-polarised): 75 s on 16 vCPUs (AMD EPYC).", "r²SCAN+U single point (32 atoms, 96 k-points, spin-polarised): 1.9 min on 16 vCPUs (AMD EPYC).", "Together these used 50 vCPU-minutes."]}}